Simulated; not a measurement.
{"formula": "FrMoBr6", "space_group": "C2/c", "property": "a calculation that gave no result", "of": {"calculation": "magnetocrystalline anisotropy", "settings": {"functional": "r2SCAN", "self-consistent": false}}, "method": {"name": "magnetocrystalline anisotropy, for the crystal as relaxed in r²SCAN+U+rVV10 (U = 2.7 eV on Mo)", "program": "dft"}, "notes": ["The remaining notes are on the crystal's structure and ground state.", "Nearly all the compounds of Fr from which the hull is built are copies of like elements' compounds, so a missing competing phase is likelier than usual.", "r²SCAN+U+rVV10 can choose the wrong magnetic order, or give one to a crystal that really has none."], "caution": "The crystal's structure or ground state is in some doubt; see the notes after the results.", "structure": {"cell": {"a": 12.551, "b": 6.532, "c": 12.903, "beta": 101.35}, "sites": [["Fr", "4e", 0, 0.0987, 0.25], ["Mo", "4c", 0.25, 0.25, 0], ["Br", "8f", 0.0767, 0.3976, 0.8981], ["Br", "8f", 0.1502, 0.0666, 0.5376], ["Br", "8f", 0.2127, 0.4174, 0.1653]], "relaxed_in": "r²SCAN+U+rVV10 (U = 2.7 eV on Mo)", "starting_structure": "a guess, made by putting other elements into another crystal's structure, with its cell estimated from like compounds, by learned potentials and a fit to DFT's volumes"}, "ground_state": {"method": "r²SCAN+U+rVV10", "program": "dft", "energy_above_hull_meV_per_atom": 89, "magnetic_order": "ferromagnetic", "kind_of_order_is_decided_in_this_method": false}, "notes_on_the_results": {"notes": ["The anisotropy is not settled, since r²SCAN loses the gap that the crystal has in its ground state; and since the spins' response to spin–orbit coupling could not be solved in second variation. The finest k-mesh has 100 points, with a smearing of 0.1 eV.", "The remaining notes are on the crystal's structure and ground state.", "The magnetic order is undecided, since the lowest states are too close to rank with confidence.", "The gap depends on the order: in r²SCAN+U+rVV10 and on the same k-points, another state, with opposed spins and no net moment, has a gap that is 0.13 eV wider.", "The gap in r²SCAN+U+rVV10 may be too narrow, but a U on Mo or W can also open a gap in a crystal that is really a metal."]}, "run_times": {"this_calculation": ["r²SCAN single point with force-theorem magnetic anisotropy, stopped by an error (16 atoms, 32 k-points, spin-polarised): 74 s on 16 vCPUs (Intel Xeon).", "r²SCAN single point, 4 runs (16 atoms, spin-polarised): from 29 s (32 k-points) to 50 s (100 k-points) on 16 vCPUs (Intel Xeon), summing to 2.9 min.", "pymatgen, Ewald sums of magnetic dipoles: 1 s on 4 vCPUs (Intel Xeon).", "Together these used 65 vCPU-minutes."]}}